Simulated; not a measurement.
{"formula": "Y2RuGeSi", "space_group": "C2/m", "property": "magnetic moments under pressure", "method": {"name": "r²SCAN, from cells of slightly less and more volume with the shape and atoms relaxed, at 0 K", "program": "dft", "known_error": "In our tests of r²SCAN on three strongly magnetic metals, the net moment's fall with pressure was within 12% of the measured one in two of them, but three times too small in YFe₂, and in 29 crystals whose d ln m/d ln V was 1 or more, another meta-GGA found no magnetic order in half, and typically differed by a factor of two in the rest."}, "caution": "The crystal's structure or ground state is in some doubt; see the notes after the results.", "values": {"log_moment_slope_with_log_volume": -1.32, "hydrostatic_bulk_modulus_GPa": 104}, "structure": {"cell": {"a": 10.695, "b": 4.209, "c": 10.174, "beta": 118.48}, "sites": [["Y", "4i", 0.0032, 0, 0.1718], ["Y", "4i", 0.1855, 0, 0.6119], ["Ru", "4i", 0.2674, 0, 0.1218], ["Ge", "4i", 0.4892, 0, 0.6255], ["Si", "4i", 0.3508, 0, 0.9373]], "relaxed_in": "r²SCAN", "starting_structure": "a calculated one from the Open Quantum Materials Database"}, "ground_state": {"method": "r²SCAN", "program": "dft", "energy_above_hull_meV_per_atom": 25, "magnetic_order": "ferromagnetic", "kind_of_order_is_decided_in_this_method": false}, "notes_on_the_results": {"notes": ["With 2% less and more volume (steps of 0.02 in ln V), and the shape and atoms relaxed, in the same magnetic order, the pressure changes by +2.19 and −1.99 GPa, which is a bulk modulus of 104 GPa. Each 1% of volume changes a by 0.40%, b by 0.27% and c by 0.32%, and the angles too.", "The integral of the spin density's size, which is 0.08 μB per atom, changes by +2.57% when squeezed and by −2.72% when stretched, so d ln m/d ln V is −1.32. The net moment changes by +0.008 and −0.008 μB per formula unit.", "The remaining notes are on the crystal's structure and ground state.", "The magnetic order is undecided, since a rougher run with opposed spins, which are slight within the atomic spheres, ended near or below parallel spins and wasn't followed up. DFT often gives a metal weak moments that the real one lacks, so this one's may not be real."]}, "run_times": {"this_property": ["r²SCAN relaxation in a fixed cell, 9 runs (10 atoms, 480 k-points, spin-polarised): from 39 s to 1.8 min (both of those: 2 steps) on 16 vCPUs, summing to 12 min."]}}